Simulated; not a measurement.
{"formula": "C8H22I6N2Sn2", "space_group": "C2/c", "property": "refractive index and optical absorption", "method": {"name": "r²SCAN+rVV10 by independent particles, moved to HSE06's gap, without excitons, local fields, phonons or spin–orbit coupling", "program": "dft", "known_error": "In our tests on 54 crystals with direct gaps over 1.2 eV, it missed the refractive index measured below the gap by 3% on average, while Abbe numbers were about a quarter too high, and absorption near the edge was often only half the measured."}, "notes": ["Local fields would lower the index and the absorption most for light polarised perpendicular to its chains. If p, d or f levels of I form a band edge, spin–orbit coupling mixes them, which can shrink the spread between polarisations.", "The onsets share the error of HSE06's gap. In our tests on 150 semiconductors to which it gave 1 to 4 eV, HSE06 missed the measured gap by 0.3 eV on average, and was up to about 1 eV too narrow in ionic ones.", "If this is a halide perovskite, its gap with the coupling is far too narrow: in our tests by 0.5 eV with germanium, and in static cubic cells by 1.1 to 2.1 with tin and 1.5 with lead.", "The remaining notes are on the crystal's structure and ground state.", "The gap in r²SCAN+rVV10 is typically 20 to 30% too narrow, by our tests.", "With spin–orbit coupling a gap in r²SCAN+rVV10 is usually too narrow, so it needn't be nearer the real one than the gap without."], "caution": "Some of these results are doubtful; see the notes after them.", "values": {"refractive_index_at_long_wavelengths": 2.11, "electronic_permittivity": 4.47, "refractive_index_at_589_nm": 2.26, "refractive_index_at_589_nm_by_polarisation": {"along b": 2.17, "at 5° from a": 2.25, "nearly perpendicular to the ab plane": 2.36}, "birefringence_at_long_wavelengths": 0.109, "birefringence_at_589_nm": 0.193, "abbe_number": 8.6, "onset_of_direct_absorption_at_1_per_μm_eV": 3.09, "onset_above_band_gap_eV": 0.1, "onset_of_direct_absorption_at_10_per_μm_eV": 3.15, "direct_absorption_at_589_nm_per_μm": 0, "efficiency_of_an_ideal_solar_cell_0.5_μm_thick_by_direct_absorption_percent": 3.5}, "structure": {"cell": {"a": 21.058, "b": 13.374, "c": 8.639, "beta": 109.21}, "sites": [["N", "8f", 0.1493, 0.2249, 0.185], ["H", "8f", 0.0274, 0.3974, 0.0497], ["H", "8f", 0.0501, 0.4392, 0.7094], ["H", "8f", 0.0501, 0.3336, 0.2375], ["H", "8f", 0.067, 0.4912, 0.3907], ["H", "8f", 0.1, 0.2075, 0.1694], ["H", "8f", 0.1261, 0.3172, 0.9782], ["H", "8f", 0.1426, 0.478, 0.136], ["H", "8f", 0.1646, 0.4118, 0.3204], ["H", "8f", 0.1691, 0.1676, 0.1349], ["H", "8f", 0.1744, 0.2266, 0.3093], ["H", "8f", 0.2087, 0.3302, 0.1189], ["Sn", "8f", 0.0982, 0.0835, 0.6298], ["C", "8f", 0.0374, 0.4914, 0.2598], ["C", "8f", 0.059, 0.4024, 0.1788], ["C", "8f", 0.1328, 0.4085, 0.1914], ["C", "8f", 0.1559, 0.3232, 0.1077], ["I", "4e", 0, 0.1148, 0.25], ["I", "4e", 0, 0.7911, 0.25], ["I", "8f", 0.1663, 0.2721, 0.6219], ["I", "8f", 0.2003, 0.0247, 0.9659]], "relaxed_in": "r²SCAN+rVV10", "starting_structure": "a measured one from the Crystallography Open Database"}, "ground_state": {"method": "r²SCAN+rVV10", "program": "dft", "energy_above_hull_meV_per_atom": 34, "magnetic_order": "none"}, "notes_on_the_results": {"notes": ["Every transition is moved up by 0.38 eV, which makes the least direct gap 3.09 eV, as in HSE06. The band gap in HSE06 is 2.98 eV, and without phonons nothing is absorbed between the two.", "The transition across r²SCAN+rVV10's least direct gap, at Γ, is allowed: its Kane energy 2|p|²/m is 1.67 eV, as a mean over polarisations.", "Some polarisation reaches 1 per μm at 3.09 eV, and at 3.34 eV all of them do, a spread of 0.26 eV. The first polarisation lies at 52° from c and the last at 16° from a, 73° apart.", "Up to 10 eV, the mean ε₂, smoothed by 0.1 eV, has peaks of 6.6 at 4.8 eV and 4.1 at 7.7 eV.", "Sunlight (AM1.5G) offers 1.9 mA/cm² above the band gap of 2.98 eV, of which a film 500 nm thick on a mirror, with no reflection at its front, absorbs 1.4 by direct transitions. With only the radiative loss of a perfect absorber with that gap, a film's efficiency would be 3.5%.", "Spin–orbit coupling, which is left out, narrows the least direct gap by 0.15 eV, and may move the onsets by as much.", "The remaining notes are on the crystal's structure and ground state.", "The ground state's band edges weren't searched for again with spin–orbit coupling, so its gap with that may be too wide."]}, "run_times": {"this_property": ["HSE06 single point with band energies (80 atoms, 6 k-points, bands at 5 k-points): 59 s on 32 vCPUs (AMD EPYC).", "r²SCAN+rVV10 single point with independent-particle optics (80 atoms, 24 k-points, 12-point k-mesh for the optics, 436 bands, k·p interpolation between the k-points): 2.3 min on 16 vCPUs (AMD EPYC).", "r²SCAN+rVV10 single point with independent-particle optics (80 atoms, 24 k-points, 1 k-point for the optics, 125 empty bands): 65 s on 16 vCPUs (AMD EPYC).", "Together these used 85 vCPU-minutes."]}}